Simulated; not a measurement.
{"formula": "PdIn8Sn2", "space_group": "C2/m", "property": "Bader charges", "method": {"name": "r²SCAN, with Bader's analysis of the density", "program": "our DFT code", "known_error": "In our tests on over 100 crystals, our DFT code's and VASP's mean charges of an element differed by 0.01 e in the median, and by about 0.3 e at most, in perchlorates, where our DFT code's match a calculation with all the electrons."}, "notes": ["Sites are numbered by element in the order of the structure's list, and are given only where an element's atoms differ by 0.05 e or more.", "A Bader charge is not an oxidation state: in a salt it's usually smaller, and in an alloy it also counts how the atoms share the space.", "Our own script averages the atoms' charges, and gives any maximum of the density on a bond between two like atoms of a non-metal or metalloid to those atoms.", "Electrons between the atoms, as in an electride, count as an atom's unless the density has a maximum there.", "The values leave out spin–orbit coupling.", "The remaining notes are on the crystal's structure and ground state.", "r²SCAN puts grey tin, the reference for Sn, about 0.1 eV per atom too far below white tin, the metal (against the real difference in Mehl et al., arXiv:2010.07168). So a metal's formation energy can be about 0.1 eV too high for each Sn atom, as our fit to measured intermetallics also finds, with a wide scatter. That changes its energy above the hull only where elemental Sn is a competing phase."], "caution": "The crystal's structure or ground state is in some doubt; see the notes after the results.", "values": {"mean_charges_e": {"Pd": -0.79, "In": 0.17, "Sn": -0.3}, "charges_of_unlike_sites_e": {"In1": 0.11, "In2": 0.2, "In3": 0.16, "In4": 0.22}, "mean_basin_volumes_Å3": {"Pd": 22.0, "In": 25.6, "Sn": 29.4}}, "structure": {"cell": {"a": 20.234, "b": 4.353, "c": 6.559, "beta": 98.79}, "sites": [["Pd", "2a", 0, 0, 0], ["In", "4i", 0.1361, 0, 0.9586], ["In", "4i", 0.0856, 0, 0.3808], ["In", "4i", 0.2795, 0, 0.7794], ["In", "4i", 0.5246, 0, 0.7534], ["Sn", "4i", 0.3322, 0, 0.3609]], "relaxed_in": "r²SCAN", "starting_structure": "a calculated one from the Alexandria database"}, "ground_state": {"method": "r²SCAN", "program": "our DFT code", "energy_above_hull_meV_per_atom": 64, "magnetic_order": "none"}, "notes_on_the_results": {"notes": ["The remaining notes are on the crystal's structure and ground state.", "The crystal's relaxation moved far from the starting structure."]}, "run_times": {"this_property": ["Our DFT code, r²SCAN single point with Bader charges (11 atoms, 336 k-points): 18 s on 16 vCPUs (AMD EPYC)."]}}